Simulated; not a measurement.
{"formula": "Rb2Ce2MgSe6", "space_group": "C2/m", "property": "electric field gradients and quadrupole couplings", "method": {"name": "r²SCAN+rVV10", "program": "dft", "known_error": "In our tests on 74 crystals, 83 quadrupole couplings of various elements lay typically 10% from the measured ones, and within 25% four times in five, though small ones can be far off."}, "notes": ["The gradients are for atoms at rest. Vzz is the tensor's principal value of largest size. A coupling is the size of eQVzz/h, for the isotope's tabulated quadrupole moment Q (Stone, IAEA, INDC(NDS)-0833, 2021). A site's number counts its element's sites in the structure's order.", "Spin–orbit coupling is left out, which can move the gradients at and beside Ce. In our tests it moved some heavy elements' by next to nothing, and Bi's in Bi₂Se₃ by over half.", "The remaining notes are on the crystal's structure and ground state.", "r²SCAN leaves the 4f electron of trivalent Ce at the Fermi level, which can make an insulator a metal. A partly filled 4f shell has several states in r²SCAN, and a calculation can end in one that is up to 0.1 eV per atom above the lowest.", "The gap in r²SCAN+rVV10 is typically 20 to 30% too narrow, by our tests."], "caution": "The crystal's structure or ground state is in some doubt; see the notes after the results.", "structure": {"cell": {"a": 7.175, "b": 12.385, "c": 8.367, "beta": 106.47}, "sites": [["Rb", "4g", 0, 0.1661, 0], ["Ce", "4h", 0, 0.3335, 0.5], ["Mg", "2c", 0, 0, 0.5], ["Se", "4i", 0.2636, 0, 0.3103], ["Se", "8j", 0.2286, 0.1647, 0.6915]], "relaxed_in": "r²SCAN+rVV10", "starting_structure": "a calculated one from the Alexandria database"}, "values": {"sites": {"Rb": {"Vzz_1e21_V_per_m2": -4.92, "asymmetry": 0.02, "isotope": "87Rb", "quadrupole_coupling_size_MHz": 15.9, "highest_NQR_line_MHz": 7.94}, "Ce": {"Vzz_1e21_V_per_m2": 6.04, "asymmetry": 0.03}, "Mg": {"Vzz_1e21_V_per_m2": -0.22, "asymmetry": 0.35, "Vzz_axis": "towards a neighbouring Se", "isotope": "25Mg", "quadrupole_coupling_size_MHz": 1.06, "highest_NQR_line_MHz": 0.31}, "Se1": {"Vzz_1e21_V_per_m2": 2.46, "asymmetry": 0.61}, "Se2": {"Vzz_1e21_V_per_m2": 2.39, "asymmetry": 0.73}}}, "ground_state": {"method": "r²SCAN+rVV10", "program": "dft", "energy_above_hull_meV_per_atom": 68, "magnetic_order": "none"}, "notes_on_the_results": {"notes": ["The remaining notes are on the crystal's structure and ground state.", "Its Ce comes out tetravalent, with no moment, which is doubtful in a compound without N, O, F or Cl: in our tests Ce was trivalent in all 30 such compounds that had a gap and a measured structure, though most of their formulas ask for that. So the real crystal, if it exists, may have moments on Ce, and then a narrower gap or none, whatever the method's usual error."]}, "run_times": {"this_property": ["r²SCAN+rVV10 single point with electric field gradients (11 atoms, 108 k-points): 28 s on 16 vCPUs (Intel Xeon)."]}}